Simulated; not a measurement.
{"formula": "GdErO2Se", "space_group": "P3m1", "property": "relaxed structure and formation energy", "method": {"name": "r²SCAN", "program": "our DFT code", "known_error": "On compounds of trivalent lanthanides with 4f in the core in our tests, it missed measured volumes by 1.5% and five formation enthalpies by 0.1 eV per atom on average. Its competing phases and elements may have used any of our builds. Put on one zero, their energies agreed within 0.13 meV per atom in nine of ten, but about one magnetic run in fifty ended in another state."}, "notes": ["A learned potential took the relaxation's first steps, and DFT finished it. No distortion of lower symmetry was looked for, except any that an order of spins or orbitals brings, so the crystal may be unstable against one.", "The hull is built from a list of measured and predicted phases of these elements, in the same method. Most of those were relaxed by a learned potential and then loosely by DFT, which in a few left the potential's cell as it was.", "A label such as O1 counts that element's sites, in the structure's order.", "Our list of phases has no other structure of this formula, so none was compared.", "Er is calculated as trivalent, with its 4f electrons held in the core, so their moment and levels are left out. Its PAW file is pslibrary's, regenerated with an added f projector that was set by agreement with VASP.", "Holding 4f in the core leaves false steps in formation energy from one lanthanide to the next. In our tests against measurement, and relative to La₂O₃, the sesquioxides in plain r²SCAN are bound too weakly by 0.4 eV for each Pr, 0.25 for Nd and 0.1 for Sm, and too strongly by up to 0.1 for Tb to Er and 0.2 for Tm. Gd's and Lu's, with 4f in the valence, are 0.15 and 0.2 too weak on that scale. The steps are smaller in alloys. The energy above the hull mostly cancels these steps. A frozen 4f shell overstates the lanthanides' contraction. In our r²SCAN tests against measured cells, insulators' volumes were typically 2% too large with Pr or Nd and 1 to 2% too small with Dy to Tm, against 0.5% too large with Y, La or Lu.", "Its gap is called direct or indirect in the zone of the magnetic cell, which is 4 times as large as the crystal's primitive cell and folds its bands.", "The gap in r²SCAN is usually too narrow, but the 4f levels that are left out, above all Pr's and Tb's, can really lie inside a wide gap, and make the real one narrower still.", "r²SCAN can choose the wrong magnetic order, or give one to a crystal that really has none."], "structure": {"cell": {"a": 3.835, "c": 6.801}, "sites": [["Gd", "1a", 0, 0, 0], ["Er", "1b", "1/3", "2/3", 0.4184], ["O", "1a", 0, 0, 0.3402], ["O", "1b", "1/3", "2/3", 0.0902], ["Se", "1c", "2/3", "1/3", 0.7052]], "relaxed_in": "r²SCAN", "before_relaxation": {"source": "a calculated one from the Open Quantum Materials Database", "space_group": "P3m1", "cell": {"a": 3.825, "c": 6.765}, "sites": [["Gd", "1a", 0, 0, 0], ["Er", "1b", "1/3", "2/3", 0.4202], ["O", "1a", 0, 0, 0.341], ["O", "1b", "1/3", "2/3", 0.0883], ["Se", "1c", "2/3", "1/3", 0.7065]]}}, "values": {"formation_energy_eV_per_atom": -3.402, "energy_above_hull_meV_per_atom": 7, "band_gap_eV": 2.5, "gap_is_direct": false, "least_direct_gap_eV": 2.6, "density_g_per_cm3": 8.35, "volume_Å3_per_atom": 17.33, "magnetic_order_without_the_4f_moments_of_Er": "antiferromagnetic", "kind_of_order_is_decided_in_this_method": true, "net_moment_without_the_4f_moments_of_Er_μB_per_formula_unit": 0.0, "dimensions_of_bonding": 3, "is_polar": true, "nearest_neighbours_Å": {"Er–O": 2.23, "Gd–O": 2.3, "Er–Se": 2.95}, "neighbours": {"Gd": "4 O (3 at 2.30 and 1 at 2.31 Å) and 3 Se at 2.99 Å", "Er": "4 O (1 at 2.23 and 3 at 2.28 Å) and 3 Se at 2.95 Å", "O1": "3 Er at 2.28 Å and 1 Gd at 2.31 Å", "O2": "1 Er at 2.23 Å and 3 Gd at 2.30 Å", "Se": "3 Er at 2.95 Å and 3 Gd at 2.99 Å"}, "shortest_distances_of_other_pairs_Å": {"Gd–Er": 3.61, "Gd–Gd": 3.84, "Er–Er": 3.84}, "lowest_mixture_of_other_formulas": [{"formula": "Er2O2Se", "space_group": "P-3m1", "share_of_atoms": 0.5, "formation_energy_eV_per_atom": -3.482, "structure_is_from": "the Materials Project"}, {"formula": "Gd2O2Se", "space_group": "P-3m1", "share_of_atoms": 0.5, "formation_energy_eV_per_atom": -3.336, "structure_is_from": "the Materials Project"}], "energy_above_that_mixture_meV_per_atom": 7}, "notes_on_the_results": {"notes": ["Through its 4 O and 3 Se, Gd shares edges with 6 Gd and 6 Er, and corners with 3 Er. Through its 4 O and 3 Se, Er shares edges with 6 Gd and 6 Er, and corners with 3 Gd.", "The formation energy is relative to ferromagnetic hcp Gd, hcp Er (taken without spin, though weak 5d moments would lower that metal by about 20 meV per atom in r²SCAN with 4f frozen), O₂ molecules and trigonal Se."]}, "run_times": {"relaxation_and_ground_state": ["The learned potential PET-OMat, first guess at the structure, which DFT may not use (5 atoms): 8 s on 4 vCPUs (Intel Xeon).", "Our DFT code, r²SCAN single point, 7 runs (spin-polarised): from 11 s (5 atoms, 144 k-points, light settings) to 29 s (5 atoms, 576 k-points) on 4 vCPUs (Intel Xeon), summing to 2.3 min.", "Our DFT code, r²SCAN single point, 4 runs (spin-polarised): from 25 s (20 atoms, 48 k-points, light settings) to 88 s (20 atoms, 144 k-points) on 16 vCPUs (Intel Xeon), summing to 2.8 min.", "Our DFT code, r²SCAN relaxation (5 atoms, 144 k-points, spin-polarised, 6 steps): 23 s on 4 vCPUs (Intel Xeon).", "Our DFT code, r²SCAN single point with band energies, 2 runs (20 atoms, 144 k-points, spin-polarised): 90 s (bands at 21 k-points) and 2.1 min (bands at 74 k-points) on 16 vCPUs (Intel Xeon).", "Together these used 1.9 vCPU-hours."]}}